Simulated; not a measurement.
{"formula": "Nb6VRh", "space_group": "Pm-3", "property": "optical response and colour of a metal", "method": {"name": "r²SCAN", "program": "dft", "known_error": "In our tests on 21 metals, its reflectance near 633 nm missed the measured one by 4 percentage points in the median, but by 19 to 28 in copper, TiN and AuAl₂, and in an earlier test by 38 in VN."}, "notes": ["The spectrum is that of independent particles, without local fields or spin–orbit coupling. The free electrons' damping isn't calculated, but taken as 0.1 eV. The transitions between bands are smeared by 0.1 eV, and their lifetimes, which would smooth peaks and dips, are left out.", "A reflectance is a flat surface's at normal incidence, and the colour is that of its mirror reflection in daylight. They and ε are means over polarisations. The film is free-standing and has that mean ε, and the sunlight is AM1.5G. The sphere is far smaller than the wavelength, and a value for a range is a mean over photon energy.", "These are the figures of the magnetic order that is given, and can change much with that order. The plasma energy and colour can be far off if the moments are false.", "The lowest plasmon is taken as the first energy at which ε₁ rises through zero with an ε₂ under 2, or under 5 if that zero is sharp. The strongest peak of energy loss can lie far higher. Over 8 eV ε₁ often grazes zero, so the plasmon can be many eV wide, and another zero could have counted. Its energy hasn't been tested against measurement.", "The remaining notes are on the crystal's structure and ground state.", "r²SCAN can give a metal moments that are too large, or that the real one lacks, and can choose the wrong order."], "structure": {"cell": {"a": 5.161}, "sites": [["Nb", "6f", 0.2499, 0, 0.5], ["V", "1a", 0, 0, 0], ["Rh", "1b", 0.5, 0.5, 0.5]], "relaxed_in": "r²SCAN", "starting_structure": "a calculated one from the Alexandria database"}, "values": {"unscreened_plasma_energy_of_free_electrons_eV": 3.93, "lowest_plasmon_eV": 10.4, "interband_onset_eV": null, "reflectance_percent": {"450 nm": 63, "550 nm": 68, "633 nm": 67, "650 nm": 68}, "permittivity_at_633_nm": {"ε1": -9.2, "ε2": 37}, "interband_ε2": {"0.5 eV": 111, "0.75 eV": 78, "1 eV": 70, "1.25 eV": 57, "1.5 eV": 45, "2 eV": 36, "3 eV": 17, "5 eV": 13}, "plasmonic_quality_−ε1/ε2_at_633_nm": 0.25, "colour_CIELAB": {"L*": 86, "a*": -1, "b*": 3, "C*": 3}, "sunlight_absorbed_by_an_opaque_piece_percent": 32, "daylight_through_a_10_nm_film_percent": 12, "absorption_of_a_small_sphere_in_water_um2_per_um3": {"400 to 700 nm": 10, "700 to 1350 nm": 2.8}, "mean_interband_ε2_from_800_to_2500_nm": 68}, "ground_state": {"method": "r²SCAN", "program": "dft", "energy_above_hull_meV_per_atom": 35, "magnetic_order": "ferromagnetic"}, "notes_on_the_results": {"notes": ["With the transitions between bands, the lowest plasmon lies at 10.40 eV, where the mean ε₁ rises through zero and ε₂, with the free electrons' part, is 1.1.", "The mean ε₂ of the transitions between bands is already over 1 at 0.3 eV, the lowest energy that is looked at, so no onset is given. A clear window, in which it stays under 1 just above the plasmon, is looked for only where the plasmon lies under 5 eV.", "The absorption of a small sphere of it in water has no strong, clear peak between 0.5 and 5 eV, but rises to 42 μm² per μm³ by 5 eV. The sphere's plasmon needs ε₁ near −3.5 and a small ε₂."]}, "run_times": {"this_property": ["r²SCAN single point with independent-particle optics (8 atoms, 1,024 k-points, 139 bands, k·p interpolation between the k-points, spin-polarised): 3.5 min on 4 vCPUs (Intel Xeon)."]}}